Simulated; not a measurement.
{"formula": "YbP5", "space_group": "P2_1", "property": "magnetic ground state among collinear orders", "method": {"name": "r²SCAN", "program": "dft", "known_error": "On compounds of Ce, Yb and the actinides in our tests, it told rightly whether a magnet has a net moment or is an antiferromagnet in 29 of 41, and gave moments to 30 of 43 that have no magnetic order."}, "notes": ["The moments are spins alone, and a site's is that within a sphere whose radius is about 0.4 of its atom's shortest bond.", "A label such as Yb1 counts that element's sites, in the structure's order.", "The values with spin–orbit coupling rest on a further run, with no atom moved and the spins started along c. All the others leave it out.", "The polarisation is averaged over about 0.1 eV.", "r²SCAN binds trivalent Yb too weakly, by about 0.6 eV for each Yb atom beyond its usual error, and divalent YbCl₂ by 0.4, in our tests against measurement. It also puts Yb's filled 4f levels too high, which narrows the gap of a compound of divalent Yb or closes it.", "r²SCAN can give a metal moments that are too large, or that the real one lacks, and can choose the wrong order."], "caution": "Some of these results are doubtful; see the notes after them.", "structure": {"cell": {"a": 5.397, "b": 16.865, "c": 5.402, "beta": 102.53}, "sites": [["Yb", "2a", 0.0955, 0, 0.0126], ["Yb", "2a", 0.3984, 0.2346, 0.9841], ["P", "2a", 0.1326, 0.8636, 0.3616], ["P", "2a", 0.1563, 0.1464, 0.3235], ["P", "2a", 0.1521, 0.7412, 0.2284], ["P", "2a", 0.2099, 0.676, 0.589], ["P", "2a", 0.275, 0.3741, 0.6386], ["P", "2a", 0.2833, 0.3753, 0.2378], ["P", "2a", 0.2895, 0.5623, 0.4106], ["P", "2a", 0.3154, 0.8743, 0.7615], ["P", "2a", 0.3432, 0.0902, 0.6776], ["P", "2a", 0.3589, 0.4969, 0.7712]], "relaxed_in": "r²SCAN", "starting_structure": "a calculated one from the Materials Project"}, "values": {"magnetic_order": "ferrimagnetic", "kind_of_order_is_decided_in_this_method": false, "net_moment_μB_per_formula_unit": 0.01, "magnetisation_T": 0.001, "site_moments_μB": {"Yb1": -0.45, "Yb2": 0.45}, "spin_polarisation_at_fermi_level_percent": 30, "with_spin_orbit": {"sizes_of_spin_moments_μB": {"Yb": 0.36}}, "without_it_on_the_same_k_points": {"sizes_of_spin_moments_μB": {"Yb": 0.45}}, "list_of_orders": [{"order": "the ground state's order (spins opposed in all of the Yb1–Yb2 pairs at 4.30 Å, all at 5.21 Å, all at 5.24 Å and none of the other Yb1–Yb1 pairs at 5.40 Å)", "energy_meV_per_magnetic_atom": -8.8}, {"order": "spins opposed in all of the Yb1–Yb2 pairs at 4.30 Å, all at 5.21 Å, all at 5.24 Å and all of the other Yb1–Yb1 pairs at 5.40 Å", "energy_meV_per_magnetic_atom": -6.2}, {"order": "spins opposed in all of the Yb1–Yb2 pairs at 4.30 Å, all at 5.21 Å, none at 5.24 Å and none of the other Yb1–Yb1 pairs at 5.40 Å", "energy_meV_per_magnetic_atom": -5.9}, {"order": "parallel spins", "energy_meV_per_magnetic_atom": 0}]}, "ground_state": {"method": "r²SCAN", "program": "dft", "energy_above_hull_meV_per_atom": 0}, "notes_on_the_results": {"notes": ["Another order lies about as low in the rougher runs, and the net moment is small, so the kind of order isn't decided.", "By their coarse meshes of k-points, the list's energies can be several meV off.", "The crystal's relaxation moved far from the starting structure.", "Spins are opposed in all of the Yb1–Yb2 pairs at 4.30 Å and in all at 5.21 Å.", "This is the lowest state found from 18 collinear starts. The list's distances and energies, per Yb, are from rougher runs with fewer k-points, on the structure relaxed from parallel spins. With the full k-points, and relaxed only where that promised a gain, this state lies 8.1 meV per Yb below parallel spins. Relaxing this order promised next to no gain, so its structure is the one to which the parallel start relaxed. The list leaves out further states, from −5.6 up.", "Spin–orbit coupling takes the ground state's density of states at the Fermi level from 0.41 to 0.58 per eV per atom. So large a change may come from a sharp peak, and is then unreliable."]}}